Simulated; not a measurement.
{"formula": "RbCu2HfCl8", "space_group": "P-1", "property": "magnetic ground state among collinear orders", "method": {"name": "r²SCAN+U+rVV10 (U = 3 eV on Cu)", "program": "dft", "known_error": "It can choose the wrong order, or give one to a crystal that really has none, and on three antiferromagnets of divalent Cu in our tests, r²SCAN with a U made the strongest coupling 1.3 to 1.9 times the measured one. Its competing phases and elements may have used any of our builds. Put on one zero, their energies agreed within 0.13 meV per atom in nine of ten, but about one magnetic run in fifty ended in another state."}, "notes": ["The moments are spins alone, and a site's is that within a sphere whose radius is about 0.4 of its atom's shortest bond.", "A label such as Cl4 counts that element's sites, in the structure's order.", "The values with spin–orbit coupling rest on a further run, with no atom moved and the spins started along c. All the others leave it out.", "In our tests on five chlorides and bromides, the gap in r²SCAN with a U was up to 1.5 eV too narrow."], "caution": "Some of these results are doubtful; see the notes after them.", "structure": {"cell": {"a": 6.087, "b": 6.555, "c": 8.274, "alpha": 75.54, "beta": 80.07, "gamma": 85.3}, "sites": [["Rb", "1a", 0, 0, 0], ["Cu", "2i", 0.4866, 0.5202, 0.8167], ["Hf", "1g", 0, 0.5, 0.5], ["Cl", "2i", 0.0909, 0.5259, 0.7763], ["Cl", "2i", 0.1692, 0.8307, 0.3628], ["Cl", "2i", 0.3588, 0.3037, 0.4446], ["Cl", "2i", 0.4821, 0.2382, 0.0309]], "relaxed_in": "r²SCAN+U+rVV10 (U = 3 eV on Cu)", "starting_structure": "a calculated one from the Alexandria database"}, "values": {"magnetic_order": "antiferromagnetic", "kind_of_order_is_decided_in_this_method": true, "net_moment_μB_per_formula_unit": 0.0, "site_moments_μB": {"Cu": [0.32, -0.32], "Cl4": [0.09, -0.09]}, "with_spin_orbit": {"sizes_of_spin_moments_μB": {"Cu": 0.32}}, "without_it_on_the_same_k_points": {"sizes_of_spin_moments_μB": {"Cu": 0.32}}, "list_of_orders": [{"order": "the ground state's order (spins opposed in none of the Cu–Cu pairs at 3.01 Å, none at 5.29 Å, all at 6.09 Å and all at 6.56 Å)", "energy_meV_per_magnetic_atom": -7.8}, {"order": "spins opposed in none of the Cu–Cu pairs at 3.01 Å, all at 5.29 Å, all at 6.09 Å and all at 6.56 Å", "energy_meV_per_magnetic_atom": -7.8}, {"order": "spins opposed in none of the Cu–Cu pairs at 3.01 Å, none at 5.29 Å, none at 6.09 Å and all at 6.56 Å", "energy_meV_per_magnetic_atom": -7.7}, {"order": "spins opposed in none of the Cu–Cu pairs at 3.01 Å, all at 5.29 Å, none at 6.09 Å and all at 6.56 Å", "energy_meV_per_magnetic_atom": -7.6}, {"order": "parallel spins", "energy_meV_per_magnetic_atom": 0}, {"order": "spins opposed in all of the Cu–Cu pairs at 3.01 Å, none at 5.29 Å, none at 6.09 Å and none at 6.56 Å", "energy_meV_per_magnetic_atom": 62}]}, "ground_state": {"method": "r²SCAN+U+rVV10", "program": "dft", "energy_above_hull_meV_per_atom": 45}, "notes_on_the_results": {"notes": ["By their coarse meshes of k-points, the list's energies can be several meV off.", "Spins are parallel out to 5.29 Å, and opposed in all of the Cu–Cu pairs at 6.09 Å and in all at 6.17 Å. The spins form alternating (110) layers, 4.4 Å apart.", "This is the lowest state found from 22 collinear starts. The list's distances and energies, per Cu, are from rougher runs with fewer k-points, on the structure relaxed from parallel spins. With the full k-points, and relaxed only where that promised a gain, this state lies 7.8 meV per Cu below parallel spins. Relaxing this order promised next to no gain, so its structure is the one to which the parallel start relaxed. The list leaves out further states, from −0.1 up. In the list, the state at +62 is a metal.", "The electrons with a U may settle in several states, and this is the lowest that a search found in this cell."]}}